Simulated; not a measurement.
{"formula": "ZrNi5", "space_group": "Cmmm", "property": "relaxed structure and formation energy", "method": {"name": "r²SCAN", "program": "dft", "known_error": "On magnetic metals in our tests, it missed measured formation enthalpies by 0.08 eV per atom and volumes by 2% on average. Its competing phases and elements may have used any of our builds. Put on one zero, their energies agreed within 0.13 meV per atom in nine of ten, but about one magnetic run in fifty ended in another state."}, "notes": ["A learned potential took the relaxation's first steps, and DFT finished it. No distortion of lower symmetry was looked for, except any that an order of spins or orbitals brings, so the crystal may be unstable against one.", "The hull is built from a list of measured and predicted phases of these elements, in the same method. Most of those were relaxed by a learned potential and then loosely by DFT, which in a few left the potential's cell as it was.", "In our tests the cohesive energies of 22 transition metals missed by 0.4 eV per atom on average, and a compound carries its elements' errors in proportion.", "The states at the Fermi level are averaged over about 0.1 eV.", "A label such as Ni1 counts that element's sites, in the structure's order.", "The formation energy is relative to ω-Zr (lower in r²SCAN than its usual form) and ferromagnetic fcc Ni."], "caution": "Some of these results are doubtful; see the notes after them.", "values": {"formation_energy_eV_per_atom": -0.209, "energy_above_hull_meV_per_atom": 93, "cohesive_energy_eV_per_atom": 5.03, "band_gap_eV": 0.0, "states_at_fermi_level_per_eV_per_atom": 0.99, "unenhanced_sommerfeld_coefficient_mJ_per_K2_per_mol_of_atoms": 2.33, "density_g_per_cm3": 8.82, "volume_Å3_per_atom": 12.07, "magnetic_order": "ferromagnetic", "kind_of_order_is_decided_in_this_method": false, "net_moment_μB_per_formula_unit": 1.1, "dimensions_of_bonding": 3, "is_polar": false, "nearest_neighbours_Å": {"Ni–Ni": 2.43, "Zr–Ni": 2.59}, "neighbours": {"Zr": "12 Ni (4 at 2.59, 4 at 2.61 and 4 at 2.64 Å) [cuboctahedron]", "Ni1": "4 Zr at 2.59 Å and 8 Ni (4 at 2.61 and 4 at 2.64 Å) [cuboctahedron]", "Ni2": "10 Ni at 2.46 to 2.61 Å and 2 Zr at 2.61 Å [cuboctahedron]", "Ni3": "10 Ni at 2.43 to 2.64 Å and 2 Zr at 2.64 Å [cuboctahedron]"}, "shortest_distances_of_other_pairs_Å": {"Zr–Zr": 3.65}, "lowest_mixture_of_other_formulas": [{"formula": "Zr2Ni7", "space_group": "C2/m", "share_of_atoms": 0.75, "formation_energy_eV_per_atom": -0.402, "structure_is_from": "the Materials Project"}, {"formula": "Ni", "share_of_atoms": 0.25}], "energy_above_that_mixture_meV_per_atom": 93}, "measured": ["Measured on Ni5Zr (AuBe5 type, F-43m): Sommerfeld coefficient 5.75 mJ/(K²·mol of atoms).", "Measured on Ni5Zr (AuBe5 type, F-43m): band gap 0 eV (a metal, no gap).", "Measured on ZrNi5 (F-43m): formation enthalpy -210 kJ/mol.", "Measured on ZrNi5 (F-43m): formation enthalpy -209.9 kJ/mol (powder, calorimetry)."], "structure": {"cell": {"a": 3.651, "b": 10.805, "c": 3.672}, "sites": [["Zr", "2a", 0, 0, 0], ["Ni", "2c", 0.5, 0, 0.5], ["Ni", "4i", 0, 0.3277, 0], ["Ni", "4j", 0, 0.1759, 0.5]], "relaxed_in": "r²SCAN", "before_relaxation": {"source": "a calculated one from the Alexandria database", "space_group": "Cmmm", "cell": {"a": 3.707, "b": 10.874, "c": 3.714}, "sites": [["Zr", "2a", 0, 0, 0], ["Ni", "2c", 0.5, 0, 0.5], ["Ni", "4i", 0, 0.3278, 0], ["Ni", "4j", 0, 0.1752, 0.5]]}}, "notes_on_the_results": {"notes": ["Another structure of this formula, one from the Materials Project in space group F-43m, lies 93 meV per atom below the crystal. That structure has a formation energy of −0.302 eV per atom and 12.2 Å³ per atom, and is listed with 6 atoms in its primitive cell. On its own mesh of k-points, that structure's gap is zero in r²SCAN. The Materials Project or the COD lists a sample in that space group.", "The magnetic order is undecided, since the lowest states are too close to rank with confidence. DFT often gives a metal weak moments that the real one lacks, so this one's may not be real."]}, "run_times": {"relaxation_and_ground_state": ["The learned potential PET-OMat, first guess at the structure, which DFT may not use (6 atoms): 12 s on 4 vCPUs (AMD EPYC).", "r²SCAN single point, 12 runs (6 atoms): from 10 s (144 k-points, spin-polarised) to 37 s (648 k-points, spin-polarised, light settings) on 4 vCPUs (Intel Xeon), summing to 4.6 min.", "r²SCAN single point, 9 runs (spin-polarised): from 15 s (6 atoms, 1,344 k-points) to 49 s (12 atoms, 378 k-points, light settings) on 16 vCPUs (Intel Xeon), summing to 4.0 min.", "r²SCAN relaxation, 3 runs: from 11 s (6 atoms, 1,344 k-points, 5 steps) to 66 s (12 atoms, 672 k-points, spin-polarised, 4 steps) on 16 vCPUs (Intel Xeon), summing to 2.1 min.", "r²SCAN single point, 13 runs (12 atoms, spin-polarised, light settings): from 40 s (336 k-points) to 2.0 min (324 k-points) on 16 vCPUs (Intel Xeon), summing to 17 min.", "r²SCAN single point with band energies (6 atoms, 1,344 k-points, bands at 485 k-points, spin-polarised): 11 s on 16 vCPUs (Intel Xeon).", "Together these used 6.4 vCPU-hours."]}}